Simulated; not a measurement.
{"film": "amorphous In–Ga–Zn oxide (In:Ga:Zn = 1:4:1)", "defect": "an oxygen vacancy", "method": "Plane-wave PAW DFT in VASP 6.6.1, with the potentials In_d, Ga_d_GW, Zn, O and H, at 450 eV, in a periodic amorphous cell of about 72 metal atoms, made self-consistent at the one k-point (¼, ¼, ¼). Each run begins with a rough one in PBEsol, which in a charged cell gives a BRMIX warning, as it starts from neutral atoms. Every run is a single point at a structure that r²SCAN relaxed in our DFT code, in a cell that a learned potential had quenched. A defect's structure is a minimum from a search about one site. It needn't be the lowest there, nor its charge the stable one. The cell has one defect for about 100 O, and a uniform background cancels any charge. Its O are matched to the perfect film's by the least movement, which also names any vacant site, and a distance from the defect is from the nearest of that site and its H. r²SCAN and LAK are meta-GGAs, and HSE06 is a screened hybrid. A quadrupole coupling, as NMR sees it, is C_Q = eQV_zz/h, where V_zz is the largest principal value in size of the electric field gradient at the nucleus, with the atoms at rest and no spin. η is that tensor's asymmetry, from 0 to 1, and near 1 the sign of C_Q means little. Q is 2.85783 for ²H, −25.58 for ¹⁷O, 772 for ¹¹⁵In, 107 for ⁷¹Ga and 122 for ⁶⁷Zn, in mb (Pyykkö, Mol. Phys. 116, 1328, 2018), the last good to 8%. The cores are frozen, so their polarisation is left out. The atoms described are any H, any hydroxyl's O, the nearest metal to any H on metal and, where electrons are trapped, the nearby metal or pair of metals whose spheres gain most s electrons in r²SCAN. Beside an H, those must also match the metals that hold the electrons in our DFT code. If that leaves no O or no metal, the most changed one is added, which is that within 4 Å whose 1s level the defect moves most, up or down. In, Ga and Zn count as bonded to O within 2.65, 2.35 and 2.5 Å, and to H within 2.45, 2.2 and 2.25, and H to O within 1.3.", "film's_making": "The film is modelled by 8 cubic, periodic and stoichiometric cells of 174 atoms, with no surface and no hydrogen of their own. A learned potential cooled each from a melt, at 10 K/ps from 1,900 to 700 K, at no pressure. r²SCAN relaxed the cells to zero pressure, though a cube keeps a shear stress of about 1 GPa, and aged them: it put a vacancy (neutral, and +2) or a proton at each O, or a hydride beside each metal atom, relaxed, undid that and relaxed again, and kept any form that was over 0.04 eV lower with no O–O or metal–metal bond. A wider search can still find lower ones. A sputtered or ALD film isn't made so, and its structure may differ.", "known_errors": "Against PySCF's r²SCAN with all electrons in 11 small molecules, the gradients at In, Ga and Zn were on average 10 to 12% too small with the usual potentials, and 2 to 4% with semicore ones, which free the next s and p shells. With either they were about 4% too small at O, and 3% too large at H. In four cells of amorphous InGaZnO₄, semicore potentials raised In's by 10%, Ga's by 9% and Zn's by 4%. No value here is corrected for that. In five defects' cells with the usual potentials, a cutoff of 600 eV or four k-points moved an element's in r²SCAN by under 1% on average. No larger cell was tried, and no second code has repeated a film.", "lab_check": "Against seven measured couplings of Zn, Ga and O in crystalline oxides and hydroxides, r²SCAN's median miss was 20%, which misses our bar of 15%, LAK's 20% and HSE06's 18%. r²SCAN's were 20 to 26% too small at three Ga, 43% at the one Zn, and up to 17% too large at three O. With semicore potentials, which we tried afterwards, its median miss was 18%. We found none at In or H, or in a film.", "series": "Quadrupole couplings: oxygen vacancies in amorphous In–Ga–Zn oxide (In:Ga:Zn = 1:4:1)", "cell": {"name": "cell 4, site 149", "atoms_with_no_defect": "In12 Ga48 Zn12 O102", "side_Å": 12.87, "film's_density_g/cm³": 5.53}, "charge": "+2", "metals_about_the_vacant_site_in_the_perfect_film": "InGa2Zn", "atoms_within_4_Å_of_the_defect_or_described_below,_by_their_numbers_in_this_cell,_xyz_in_Å": "the vacant site: 0.00 0.00 0.00; Ga 48: -1.24 -0.96 1.13; O 170: -0.70 0.73 1.76; Zn 70: 0.90 1.58 1.27; O 92: 1.09 0.28 -2.04; In 2: 1.22 -1.63 -1.17; O 99: -0.09 -2.33 0.43; Ga 33: -0.43 1.43 -1.88; O 155: 0.63 2.41 -0.60; O 139: -2.52 -0.86 -0.17; O 83: 2.65 -0.96 0.28; O 79: -2.04 1.80 -0.99; O 171: -1.61 0.07 -2.79; O 169: 1.35 -1.43 2.80; O 118: -0.53 -2.56 -2.21; Ga 26: -3.10 0.31 -1.64; O 82: 2.60 1.24 2.12; Ga 58: 2.82 -0.58 2.12; O 75: -2.03 -1.23 2.76; In 0: 2.59 1.84 -1.88; Ga 55: -1.18 -3.46 -0.73; Ga 42: -1.59 0.63 3.43", "about_this_form": ["The film doesn't go back once this defect is undone, so its changes include a lasting rearrangement."], "nuclei": [{"nucleus": "¹⁷O of atom 170", "is": "the most changed O within 4 Å", "neighbours_(and_how_many_O_each_metal_has)": "Zn at 1.88 Å (4 O), Ga at 1.88 Å (4 O), Ga at 1.90 Å (5 O)", "from_the_defect_Å": 2.03, "in_the_perfect_film": "Ga at 1.81 Å (5 O), Ga at 1.91 Å (5 O), Zn at 1.94 Å (5 O)", "moved_from_there_Å": 1.48, "in_the_perfect_film_in_r²SCAN": {"C_Q_MHz": 5.44, "η": 0.49}, "C_Q_MHz": {"r²SCAN": 6.3, "LAK": 5.94, "HSE06": 6.47}, "η": {"r²SCAN": 0.39, "LAK": 0.43, "HSE06": 0.37}}, {"nucleus": "⁶⁷Zn of atom 70", "is": "the most changed metal within 4 Å", "neighbours": "O at 1.88, 1.93, 2.07 and 2.08 Å; nearest metal Ga at 2.85 Å", "from_the_defect_Å": 2.22, "in_the_perfect_film": "O at 1.94, 1.95, 1.97, 2.10 and 2.48 Å; nearest metal Ga at 2.96 Å", "moved_from_there_Å": 0.23, "in_the_perfect_film_in_r²SCAN": {"C_Q_MHz": 21.5, "η": 0.47}, "C_Q_MHz": {"r²SCAN": 37.1, "LAK": 37.8, "HSE06": 37.4}, "η": {"r²SCAN": 0.49, "LAK": 0.48, "HSE06": 0.52}}], "other_atoms_within_4_Å": {"columns": "the atom (and its neighbours), its distance from the defect in Å, C_Q in MHz in the perfect film in r²SCAN, the same here in r²SCAN, LAK and HSE06, and η here in r²SCAN", "rows": ["Ga 48 (4 O) 1.93 19.5 -16.5 -16.4 -17.1 0.29", "O 92 (In2Ga, was In2Ga2) 2.33 1.61 3.13 2.98 3.29 0.86", "In 2 (5 O, was 6 O) 2.35 72 92 91 98 0.39", "O 99 (InGa2Zn) 2.37 2.39 3.11 3.02 3.19 0.67", "Ga 33 (5 O, was 6 O) 2.40 11.5 16.1 16.0 16.7 0.76", "O 155 (InGa2Zn) 2.57 -3.45 -2.93 -2.79 -3.06 0.77", "O 139 (Ga3) 2.67 4.85 4.89 4.54 5.08 0.61", "O 83 (InGa2) 2.83 5.75 5.54 5.18 5.76 0.52", "O 79 (Ga3) 2.89 5.17 5.64 5.31 5.80 0.33", "O 171 (Ga3Zn) 3.22 3.46 -2.96 -2.83 -3.08 0.88", "O 169 (Ga2Zn) 3.42 3.75 3.83 3.58 3.98 0.74", "O 118 (InGa2) 3.43 5.16 5.28 4.92 5.49 0.65", "Ga 26 (5 O) 3.52 23.3 24.4 24.5 25.2 0.49", "O 82 (Ga2Zn) 3.57 4.23 3.89 3.63 4.06 0.83", "Ga 58 (4 O) 3.57 12.0 14.3 14.3 14.8 0.22", "O 75 (Ga3) 3.64 6.60 4.91 4.66 5.04 0.40", "In 0 (6 O) 3.69 -284 229 227 240 0.95", "Ga 55 (4 O) 3.73 16.4 -19.0 -19.1 -19.8 0.84", "Ga 42 (5 O) 3.83 12.3 20.1 20.2 20.5 0.72"]}, "run_times": ["r²SCAN ground state, with core levels and field gradients, in VASP, 2 runs (173 to 174 atoms): 681 to 909 s each on 16 vCPUs (AMD EPYC, Intel Xeon).", "LAK ground state, with core levels and field gradients, in VASP (173 atoms): 648 s on 16 vCPUs (Intel Xeon).", "HSE06 ground state, with core levels and field gradients, in VASP (173 atoms): 4,145 s on 16 vCPUs (AMD EPYC)."]}